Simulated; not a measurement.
{"formula": "CsAg4Cl7", "space_group": "Immm", "property": "a calculation that gave no result", "of": {"calculation": "the phonons' Boltzmann equation", "settings": {"functional": "r2SCAN", "temperature": 300, "grain": 100}}, "method": {"name": "the phonons' Boltzmann equation, for the crystal as relaxed in r²SCAN+rVV10", "program": "dft"}, "notes": ["The remaining notes are on the crystal's structure and ground state.", "Without a U, r²SCAN+rVV10 can turn an insulating oxide or halide with moments into a metal.", "r²SCAN+rVV10 can give a metal moments that are too large, or that the real one lacks, and can choose the wrong order."], "caution": "The crystal's structure or ground state is in some doubt; see the notes after the results.", "structure": {"cell": {"a": 5.259, "b": 5.551, "c": 20.118}, "sites": [["Cs", "2a", 0, 0, 0], ["Ag", "4i", 0, 0, 0.3785], ["Ag", "4j", 0.5, 0, 0.2482], ["Cl", "2c", 0.5, 0.5, 0], ["Cl", "4i", 0, 0, 0.2517], ["Cl", "4j", 0.5, 0, 0.122], ["Cl", "4j", 0.5, 0, 0.3765]], "relaxed_in": "r²SCAN+rVV10", "starting_structure": "a calculated one from the Alexandria database"}, "ground_state": {"method": "r²SCAN+rVV10", "program": "dft", "energy_above_hull_meV_per_atom": 16, "magnetic_order": "ferromagnetic", "kind_of_order_is_decided_in_this_method": false}, "notes_on_the_results": {"notes": ["The conductivity isn't settled, since in 2 of the first 2 pairs of displaced supercells the electrons settled with other magnetic moments than the crystal's at rest. The supercells have other k-points and another smearing than the ground state, which can change a metal's moments too.", "The remaining notes are on the crystal's structure and ground state.", "The crystal's relaxation began in space group Imm2 with 12 atoms in the primitive cell, and ended within 0.03 Å of the higher symmetry of space group Immm.", "The magnetic order is undecided, since the lowest states are too close to rank with confidence."]}, "run_times": {"this_calculation": ["Drawing of randomly displaced supercells: 1 s on 4 vCPUs (Intel Xeon).", "r²SCAN+rVV10 single point, 4 runs (spin-polarised): from 83 s (36 atoms, 24 k-points) to 4.1 min (60 atoms, 12 k-points) on 16 vCPUs (Intel Xeon), summing to 9.2 min.", "Together these used 2.4 vCPU-hours."]}}